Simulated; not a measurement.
{"formula": "Sn4AsSe6", "space_group": "Cc", "property": "orbital make-up of the electronic states", "method": {"name": "r²SCAN+rVV10, with Löwdin's projections of the states", "program": "our DFT code", "known_error": "In our tests on 61 crystals, our DFT code and VASP agreed within 0.05 eV on a centre and 1 point on a share nine times in ten, but another choice of orbitals often changes a share by 10 to 60% of itself, and typically moves a centre by 0.1 eV, or by 0.3 for an early metal's d and 0.7 for a metal's p."}, "notes": ["Our DFT code projects the states on free atoms' orbitals, made orthogonal by Löwdin's method, and our own script averages over energy, so counts and shares are approximate.", "A shell's centre is the mean energy of the middle 80% of its filled states, over all its element's atoms, and its marks are the means around their 10% and 90% points. Its count includes its share of the bonds, so a formally empty shell has one too.", "Energies are from the Fermi level, and states are counted down to −17 eV. A shell may have gaps between its marks, so its centre is a mean and needn't be a level. Weight in a distant band can pull a mark far out, and the centre too.", "Densities of states are of both spins, and are converged to about 5%, except beside narrow peaks and in dips. Those at the Fermi level are averaged over about 0.1 eV, so beside a steep edge they take in its tail.", "The rest of the states lies in shells that aren't named, such as most elements' outer s, or in no orbital, as between the atoms.", "These states are calculated without spin–orbit coupling, which would split Se 4p and Sn 5p."], "values": {"filled_shells": {"Sn 5s": {"electrons_per_atom": 1.8, "centre_eV": -6.04, "lower_mark_eV": -9.3, "upper_mark_eV": -0.9}, "Sn 5p": {"electrons_per_atom": 1.8, "centre_eV": null, "lower_mark_eV": null, "upper_mark_eV": -1.3}, "As 4s": {"electrons_per_atom": 1.7, "centre_eV": -11.4, "lower_mark_eV": -15.3, "upper_mark_eV": -4.8}, "As 4p": {"electrons_per_atom": 3.0, "centre_eV": null, "lower_mark_eV": null, "upper_mark_eV": -1.7}, "Se 4p": {"electrons_per_atom": 4.4, "centre_eV": -2.92, "lower_mark_eV": -6.3, "upper_mark_eV": -1.0}}, "states_at_the_fermi_level_per_eV_per_atom": 0.4, "mean_states_per_eV_per_atom_in_ranges_from_the_fermi_level": {"−1.5 to 0 eV": 0.46, "−0.3 to 0 eV": 0.31, "0 to 0.3 eV": 0.3, "0 to 1.5 eV": 0.16}, "shares_at_the_fermi_level_percent": {"Se 4p": 57, "Sn 5s": 24, "Sn 5p": 13, "As 4p": 2, "As 4s": 1, "the rest": 4}, "states_at_the_fermi_level_per_eV_per_atom_of_its_element": {"Sn 5s": 0.26, "Sn 5p": 0.14, "As 4s": 0.034, "As 4p": 0.066, "Se 4p": 0.42}}, "structure": {"cell": {"a": 16.927, "b": 6.718, "c": 13.67, "beta": 126.85}, "sites": [["Sn", "4a", 0, 0.1215, 0], ["Sn", "4a", 0.0481, 0.3327, 0.3282], ["Sn", "4a", 0.1957, 0.1735, 0.7788], ["Sn", "4a", 0.36, 0.2524, 0.1852], ["As", "4a", 0.2679, 0.2336, 0.5324], ["Se", "4a", 0.0511, 0.2699, 0.5395], ["Se", "4a", 0.0673, 0.2433, 0.8527], ["Se", "4a", 0.1607, 0.2166, 0.2215], ["Se", "4a", 0.337, 0.4813, 1.0058], ["Se", "4a", 0.3475, 0.2573, 0.7484], ["Se", "4a", 0.378, -0.0017, 0.037]], "relaxed_in": "r²SCAN+rVV10", "starting_structure": "a calculated one from the Alexandria database"}, "ground_state": {"method": "r²SCAN+rVV10", "program": "our DFT code", "energy_above_hull_meV_per_atom": 151, "magnetic_order": "none"}, "notes_on_the_results": {"notes": ["Part of Sn 5p lies far down, among the s bands, which pull its lower mark down to −12.5 eV, and can pull its centre too, which comes out at −4.07 eV, so neither is given as a value.", "Part of As 4p lies far down, among the s bands, which pull its lower mark down to −11.7 eV, and can pull its centre too, which comes out at −4.76 eV, so neither is given as a value.", "Within 1.5 eV of the Fermi level the density of states, per eV and atom and averaged over about 0.1 eV, is highest (0.72) at the lower end of that range. Unaveraged, it is under 0.002, as in a gap or a very light band, from about +0.32 to +0.97 eV.", "The remaining notes are on the crystal's structure and ground state.", "The ground state's Fermi level lies about 0.3 eV below a gap of about 0.6 eV, with 2 holes between them for every 22 atoms."]}, "run_times": {"this_property": ["Our DFT code, r²SCAN+rVV10 single point with density of states (22 atoms, 6×6×6 k-mesh, 11×11×11 k-mesh for the density of states): 19 min on 16 vCPUs (Intel Xeon)."]}}